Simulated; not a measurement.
{"formula": "MnFeOTe", "space_group": "P2_1/m", "property": "electric field gradients and quadrupole couplings", "method": {"name": "r²SCAN", "program": "dft", "known_error": "In our tests on 74 crystals, none a known magnet or with a U, 83 quadrupole couplings lay typically 10% from the measured ones, but small ones can be far off, and in four salts with nearly degenerate d orbitals Fe's Mössbauer splittings were mostly 1.6 to 3 times too large."}, "notes": ["The gradients are for atoms at rest. Vzz is the tensor's principal value of largest size. A coupling is the size of eQVzz/h, for the isotope's tabulated quadrupole moment Q (Stone, IAEA, INDC(NDS)-0833, 2021).", "Spin–orbit coupling is left out, which can move the gradients at and beside Te. In our tests it moved some heavy elements' by next to nothing, and Bi's in Bi₂Se₃ by over half.", "The gradients are those of the magnetic state, whose order, uneven filling of the orbitals or slight distortion can give a site a gradient or an asymmetry that the structure's symmetry forbids. Where it makes a site's atoms differ, the largest is given. An NQR line leaves out the hyperfine field of that order, which would split it.", "The remaining notes are on the crystal's structure and ground state.", "r²SCAN can give a metal moments that are too large, or that the real one lacks, and can choose the wrong order.", "r²SCAN puts the magnetic metals Cr, Fe and Co too low in energy beside many of their compounds, so this crystal's energy above the hull may be too high."], "caution": "Some of these results are doubtful; see the notes after them.", "structure": {"cell": {"a": 6.141, "b": 3.906, "c": 7.015, "beta": 115.27}, "sites": [["Mn", "2e", 0.0414, 0.25, 0.1783], ["Fe", "2e", 0.5801, 0.25, 0.6313], ["O", "2e", 0.9008, 0.25, 0.8481], ["Te", "2e", 0.6506, 0.25, 0.2846]], "relaxed_in": "r²SCAN", "starting_structure": "a calculated one from the Open Quantum Materials Database"}, "values": {"sites": {"Mn": {"Vzz_1e21_V_per_m2": -7.53, "asymmetry": 0.61, "Vzz_axis": "along b", "isotope": "55Mn", "quadrupole_coupling_size_MHz": 60.1, "highest_NQR_line_MHz": 17.0}, "Fe": {"Vzz_1e21_V_per_m2": 2.66, "asymmetry": 0.27}, "O": {"Vzz_1e21_V_per_m2": -3.68, "asymmetry": 0.58, "isotope": "17O", "quadrupole_coupling_size_MHz": 2.28, "highest_NQR_line_MHz": 0.645}, "Te": {"Vzz_1e21_V_per_m2": -18.3, "asymmetry": 0.6}}}, "ground_state": {"method": "r²SCAN", "program": "dft", "energy_above_hull_meV_per_atom": 89, "magnetic_order": "ferrimagnetic"}, "notes_on_the_results": {"notes": ["By Löwdin's projections, Mn's d orbitals hold 5.28 electrons, and dxy + dx²−y² − (dxz + dyz)/2 − dz² is +0.02, with z along the axis of Vzz. These counts move charge from anions to cations, so they compare only between sites with like neighbours, and to about 0.03 electron. A positive imbalance makes Vzz more positive, but uneven p orbitals, which aren't counted, often outweigh it.", "At Fe, O and Te, a coarser mesh of k-points may change the gradient by up to a quarter, or by 0.04 × 10²¹ V/m² where it is small.", "The remaining notes are on the crystal's structure and ground state.", "The crystal's relaxation moved far from the starting structure.", "The crystal's relaxation began in space group P4/nmm with 8 atoms in the primitive cell, and didn't keep that symmetry.", "Against the structure on which the magnetic orders were first compared, the lowest one's relaxation strains the crystal by up to 28.4% and shifts atoms by up to 1.72 Å."]}, "run_times": {"this_property": ["r²SCAN single point with electric field gradients, 2 runs (8 atoms, spin-polarised): 60 s (1,152 k-points) and 2.6 min (2,640 k-points) on 16 vCPUs (AMD EPYC).", "r²SCAN single point (8 atoms, 616 k-points, spin-polarised): 42 s on 16 vCPUs (AMD EPYC).", "Together these used 68 vCPU-minutes."]}}